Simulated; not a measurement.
{"formula": "InGaO3", "space_group": "R-3", "property": "point defect", "of": {"defect": "Mg on Ga's site"}, "method": {"name": "HSE06 supercell at one k-point, with the atoms held where r²SCAN left them after a search in PBEsol, and corrected for its size", "program": "VASP 6.6.1, with our DFT code for the band gap and the permittivities, and pydefect 0.10.1 for the correction", "known_error": "Only two deep acceptors' levels were checked, which were 0.06 and 0.13 eV deeper than measured; it binds localised holes less deeply than our study in r²SCAN, by up to 2 eV in the widest gaps."}, "notes": ["Charges from +1 to −1 were calculated, in a supercell of 80 atoms whose images lie 10.5 Å apart. There, at one mean-value k-point, away from Γ, VASP relaxed seven defect structures with PBEsol, and then, with r²SCAN, the best at each charge that the defect held. A relaxation stops, often at its first step in the second functional, once it is predicted to gain under 4 meV more in the first or 8 meV in the second, and that gain is counted. One that runs out of steps may have up to 50 meV left. The size correction (after Kumagai and Oba) uses a static permittivity of 12.1 to 16.2 by axis.", "This Mg has no valence electron left to give once the defect's charge is −1, so at +1 the further holes are on the host's atoms, some of which may have formed a new bond. Only the nearest neighbours are listed, so longer bonds may be left out.", "The remaining notes are on the crystal's structure and ground state.", "The gap of an oxide of Zn, Cd, In or tetravalent Sn in r²SCAN is often half the real one."], "caution": "Some of these results are doubtful; see the notes after them.", "structure": {"cell": {"a": 5.226, "c": 14.113}, "sites": [["In", "6c", 0, 0, 0.1382], ["Ga", "6c", 0, 0, 0.3504], ["O", "18f", 0.0223, 0.3797, 0.9216]], "relaxed_in": "r²SCAN", "starting_structure": "a calculated one from the Alexandria database"}, "values": {"host_band_gap_eV": 3.42, "stable_charges": [1, 0, -1], "further_charges_may_be_stable": true, "transition_levels": [{"charges": "+1/0", "above_valence_band_eV": 0.09, "below_conduction_band_eV": 3.33}, {"charges": "0/-1", "above_valence_band_eV": 0.61, "below_conduction_band_eV": 2.81}]}, "ground_state": {"method": "r²SCAN", "program": "our DFT code", "energy_above_hull_meV_per_atom": 44, "magnetic_order": "none"}, "notes_on_the_results": {"notes": ["VASP then ran HSE06 on three of the defect's structures and on the perfect cell, with the atoms held. Those are the states that were stable in r²SCAN or might become so, and the hybrid hasn't tested any other charge. The valence-band top is the perfect cell's highest level, moved by r²SCAN's step from its k-point to the true top, and the gap of 3.4 eV is HSE06's by our DFT code.", "As the Fermi level rises through the gap, the defect's charge goes from +1 to 0, then −1. (+1/0) lies 0.09 eV above the valence-band top and 3.33 eV below the conduction-band bottom. (0/−1) lies 0.61 eV above the valence-band top and 2.81 eV below the conduction-band bottom.", "Counting from the valence-band top, the study from r²SCAN's energies, in the same gap, has (0/−1) at 0.97 eV. That study's energy at a charge of 0 isn't plain r²SCAN's, whose self-interaction tends to spread a carrier. The trapped hole's energy is taken from its orbital, as calculated in the same structure without that carrier.", "At a charge of −1, it has 6 O at 2.02 to 2.13 Å, where Ga had 6 O at 1.95 to 2.07 Å. At a charge of 0, with one unpaired electron and 72% of the atoms' spin on one O, it has 5 O at 1.95 to 2.12 Å, where Ga had 6 O at 1.95 to 2.07 Å (of which 1 O is now 2.44 Å away). At a charge of +1, it has 6 O at 1.91 to 2.14 Å, where Ga had 6 O at 1.95 to 2.07 Å, and lies 0.3 Å off the site.", "At a charge of +1, HSE06 leaves a force of 1.3 eV/Å, net of any in the perfect cell, on an atom, so that state might gain up to some tenths of an eV by relaxing. With self-interaction taken out, the study in r²SCAN traps a hole 0.97 eV from the valence-band top, at a charge of 0. Methods can differ by half an eV or more on such a carrier, even on one structure.", "No starting structure put a second hole into the first one's distortion, so a state with two may lie lower than any here, which would deepen its level or add one.", "The level (+1/0) lies so near the valence-band top that the charge +1 may not be stable. In the study in r²SCAN, the last hole at a charge of +1 is bound hardly more deeply, if at all, than one that traps itself in the perfect crystal, which gains 0.46 eV with its self-interaction avoided. So it may belong or pass to the host, and that charge may not be stable. HSE06 often makes so wide a gap too narrow, by a few tenths of an eV or, in the widest, by over 2 eV, so levels may lie further from one edge or both than is given, and one just inside the true gap may be missed.", "The remaining notes are on the crystal's structure and ground state.", "The crystal lies 44 meV per atom above another structure of this formula, a measured one (COD 4031807) in space group P6_3/mmc."]}, "run_times": {"this_property": ["Our DFT code, r²SCAN single point (10 atoms, 98 k-points): 7 s on 4 vCPUs (AMD EPYC).", "Our DFT code, HSE06 single point with band energies (10 atoms, 98 k-points, bands at 3 k-points): 50 s on 16 vCPUs (AMD EPYC).", "Our DFT code, r²SCAN single point with band energies (10 atoms, 196 k-points, bands at 4 k-points): 9 s on 4 vCPUs (AMD EPYC).", "Our DFT code, r²SCAN DFPT Γ-point phonons, permittivity and Born charges with their ground state (10 atoms, 5×5×5 k-mesh, further k-points of its own for the field's response): 31 s on 16 vCPUs (AMD EPYC).", "pydefect, finite-size charge corrections, 15 runs: 2 to 3 s each on 4 vCPUs (AMD EPYC), summing to 32 s.", "Its runs, timed or not, include those on the perfect crystal, and the semilocal search for the defect's structures."]}}